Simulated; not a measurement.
{"formula": "ZrCu6Al6", "space_group": "Immm", "property": "electric field gradients and quadrupole couplings", "method": {"name": "r²SCAN", "program": "dft", "known_error": "In our tests on 74 crystals, 83 quadrupole couplings of various elements lay typically 10% from the measured ones, and within 25% four times in five, though small ones can be far off."}, "notes": ["The gradients are for atoms at rest. Vzz is the tensor's principal value of largest size. A coupling is the size of eQVzz/h, for the isotope's tabulated quadrupole moment Q (Stone, IAEA, INDC(NDS)-0833, 2021). A site's number counts its element's sites in the structure's order."], "caution": "Some of these results are doubtful; see the notes after them.", "structure": {"cell": {"a": 5.012, "b": 8.417, "c": 8.516}, "sites": [["Zr", "2a", 0, 0, 0], ["Cu", "4h", 0, 0.2653, 0.5], ["Cu", "8k", 0.25, 0.25, 0.25], ["Al", "4g", 0, 0.3434, 0], ["Al", "4i", 0, 0, 0.3444], ["Al", "4j", 0.5, 0, 0.1874]], "relaxed_in": "r²SCAN", "starting_structure": "a calculated one, made by putting other elements into a structure from the Materials Project or the Crystallography Open Database and relaxing it with the learned potential PET-OMat"}, "values": {"sites": {"Zr": {"Vzz_1e21_V_per_m2": -1.02, "asymmetry": 0.36, "isotope": "91Zr", "quadrupole_coupling_size_MHz": 4.35, "highest_NQR_line_MHz": 1.28}, "Cu1": {"Vzz_1e21_V_per_m2": 3.41, "asymmetry": 0.64, "Vzz_axis": "along b", "isotope": "63Cu", "quadrupole_coupling_size_MHz": 18.2, "highest_NQR_line_MHz": 9.68}, "Cu2": {"Vzz_1e21_V_per_m2": 3.74, "asymmetry": 0.73, "Vzz_axis": "at 78° to its shortest bond (to Cu)", "isotope": "63Cu", "quadrupole_coupling_size_MHz": 19.9, "highest_NQR_line_MHz": 10.8}, "Al1": {"Vzz_1e21_V_per_m2": -1.45, "asymmetry": 0.97, "isotope": "27Al", "quadrupole_coupling_size_MHz": 5.14, "highest_NQR_line_MHz": 1.37}, "Al2": {"Vzz_1e21_V_per_m2": 2.36, "asymmetry": 0.17, "isotope": "27Al", "quadrupole_coupling_size_MHz": 8.36, "highest_NQR_line_MHz": 2.5}, "Al3": {"Vzz_1e21_V_per_m2": 2.37, "asymmetry": 0.25, "isotope": "27Al", "quadrupole_coupling_size_MHz": 8.38, "highest_NQR_line_MHz": 2.48}}}, "ground_state": {"method": "r²SCAN", "program": "dft", "energy_above_hull_meV_per_atom": 0, "magnetic_order": "none"}, "notes_on_the_results": {"notes": ["By Löwdin's projections, Cu1's d orbitals hold 9.71 electrons, and dxy + dx²−y² − (dxz + dyz)/2 − dz² is +0.02, with z along the axis of Vzz; Cu2's d orbitals hold 9.72 electrons, and dxy + dx²−y² − (dxz + dyz)/2 − dz² is +0.02, with z along the axis of Vzz. These counts move charge from anions to cations, so they compare only between sites with like neighbours, and to about 0.03 electron. A positive imbalance makes Vzz more positive, but uneven p orbitals, which aren't counted, often outweigh it.", "At Zr, Al1, Al2 and Al3, a coarser mesh of k-points may change the gradient by up to a quarter, or by 0.04 × 10²¹ V/m² where it is small.", "Where the asymmetry is near 1, Vzz's sign and axis say little."]}, "run_times": {"this_property": ["r²SCAN single point with electric field gradients, 2 runs (13 atoms): 8 s (500 k-points) and 17 s (1,215 k-points) on 16 vCPUs (AMD EPYC).", "r²SCAN single point (13 atoms, 500 k-points): 12 s on 16 vCPUs (AMD EPYC).", "Together these used 9.9 vCPU-minutes."]}}